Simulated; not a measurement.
{"formula": "CsPrZnTe3", "space_group": "Cmcm", "property": "band gap under pressure", "method": {"name": "r²SCAN+rVV10, from cells of slightly less and more volume with the shape and atoms relaxed, at 0 K", "program": "our DFT code", "known_error": "In our tests of r²SCAN on nine mostly stiff crystals without moments, the gap's dE/d ln V was on average 1.0 eV from the measured one and its dE/dP 7 meV per GPa, though a soft crystal's error per GPa can be many times that; none of those tests used our PAW files with 4f in the core."}, "notes": ["With 4f held in the core, the band edges are those of the other electrons, and the real crystal may have a 4f level between them.", "The slopes leave out spin–orbit coupling, which can change them.", "The remaining notes are on the crystal's structure and ground state.", "Pr is calculated as trivalent, with its 4f electrons held in the core, so their moment and levels are left out. Its PAW file is pslibrary's, regenerated with an added f projector that was set by agreement with VASP.", "The gap in r²SCAN+rVV10 is typically 20 to 30% too narrow, by our tests.", "With spin–orbit coupling a gap in r²SCAN+rVV10 is usually too narrow, so it needn't be nearer the real one than the gap without.", "The ground state's values with spin–orbit coupling are our DFT code's without it, plus the changes that VASP finds in r²SCAN, since our DFT code can't add it with our PAW files that hold 4f electrons in the core."], "caution": "The crystal's structure or ground state is in some doubt; see the notes after the results.", "values": {"gap_slope_with_pressure_meV_per_GPa": -115, "gap_slope_with_log_volume_eV": 2.24, "least_direct_gap_slope_with_log_volume_eV": 1.01, "hydrostatic_bulk_modulus_GPa": 19.6}, "structure": {"cell": {"a": 4.498, "b": 16.671, "c": 12.006}, "sites": [["Cs", "4c", 0, 0.2576, 0.25], ["Pr", "4a", 0, 0, 0], ["Zn", "4c", 0, 0.5409, 0.25], ["Te", "4c", 0, 0.9417, 0.25], ["Te", "8f", 0, 0.3729, 0.565]], "relaxed_in": "r²SCAN+rVV10", "starting_structure": "a measured one from the Crystallography Open Database"}, "ground_state": {"method": "r²SCAN+rVV10", "program": "our DFT code", "energy_above_hull_meV_per_atom": 0, "band_gap_eV": 1.63, "band_gap_with_spin_orbit_eV": 1.41, "magnetic_order_without_4f_moments": "none"}, "notes_on_the_results": {"notes": ["With 2% less and more volume (steps of 0.02 in ln V), and the shape and atoms relaxed, the pressure changes by +0.41 and −0.37 GPa, which is a bulk modulus of 19.6 GPa. Each 1% of volume changes a by 0.20%, b by 0.61% and c by 0.19%.", "The r²SCAN+rVV10 gap changes by −47 meV when squeezed and by +43 meV when stretched, so dE/d ln V is 2.24 eV and dE/dP is −114.6 meV per GPa.", "The least direct gap changes by −22 meV when squeezed and by +19 meV when stretched, so its dE/d ln V is 1.01 eV and its dE/dP is −51.8 meV per GPa.", "The remaining notes are on the crystal's structure and ground state.", "The ground state's band edges weren't searched for again with spin–orbit coupling, so its gap with that may be too wide."]}, "run_times": {"this_property": ["Our DFT code, r²SCAN+rVV10 relaxation in a fixed cell, 8 runs (12 atoms, 96 k-points): from 15 s (1 step) to 29 s (4 steps) on 16 vCPUs (AMD EPYC), summing to 3.1 min.", "Our DFT code, r²SCAN+rVV10 single point with band energies, 2 runs (12 atoms, 24 k-points, bands at 54 k-points): 12 to 14 s each on 16 vCPUs (AMD EPYC).", "Our DFT code, r²SCAN+rVV10 single point with band energies (12 atoms, 24 k-points, bands at 21 k-points): 21 s on 4 vCPUs (AMD EPYC).", "Together these used 58 vCPU-minutes."]}}